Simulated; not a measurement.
{"formula": "CdTe", "space_group": "F-43m", "property": "the optical frequencies, with the atoms that move in each", "method": {"name": "lattice dynamics at Γ, starting from the crystal as relaxed in SCAN", "program": "VASP 6.6.1", "run_in": "SCAN", "as_run": ["VASP calculated the vibrations at Γ from displacements in SCAN, for the relaxed crystal."], "in_general": "The harmonic frequencies at the zone centre of the primitive cell are calculated in the ground state's own method and magnetic order, for a metal or an insulator. They leave out the longitudinal shift, anharmonicity and the rest of the zone, so they can't show that a crystal is stable. Against 15 or more crystals' measurements, r²SCAN's and HSE06's highest frequency was typically 2 or 3% off, more if soft. Our DFT code gives the force constants, or VASP the forces on displaced atoms, from which our own scripts take them. The scripts impose the crystal's symmetry and the acoustic sum rule, and find the modes."}, "notes": ["VASP calculated the vibrations at Γ from displacements in SCAN, for the relaxed crystal."], "structure": {"cell": {"a": 6.531}, "sites": [["Cd", "4a", 0, 0, 0], ["Te", "4c", 0.25, 0.25, 0.25]], "relaxed_in": "SCAN", "starting_structure": "a measured one from the Crystallography Open Database"}, "values": {"lowest_optical_vibration_at_Γ_in_cm⁻¹": 136, "highest_vibration_at_Γ_without_the_longitudinal_shift_in_cm⁻¹": 136}, "notes_on_the_results": {"notes": ["Optical vibrations at Γ in cm⁻¹: 136 (×3). Its kinetic energy is 53% Cd and 47% Te. In a polar crystal these are the transverse frequencies.", "Each element's frequency in cm⁻¹, if one of its atoms moved in every primitive cell, all in step, with the other atoms held, as a root mean square over sites and directions: Cd 99 and Te 93. The root mean square of all the frequencies at Γ, with the three acoustic ones as zero, is 96 cm⁻¹."]}, "run_times": {"this_calculation": ["VASP, SCAN forces in one displaced cell for Γ phonons, 4 runs (2 atoms, 7×7×7 k-mesh): 23 to 44 s each on 16 vCPUs, summing to 2.0 min."]}}